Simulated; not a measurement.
{"formula": "Co2MnSi", "space_group": "Fm-3m", "property": "relaxed structure and ground state", "method": {"name": "PBEsol", "program": "dft", "in_general": "The crystal is relaxed with density functional theory in a plane-wave PAW code, using PBEsol, a GGA functional, with spin. DFT starts from a learned potential's guess (PET-MAD or PET-OMat) where that lies near the starting structure, and from the starting structure too where the guess goes far. A few collinear magnetic orders are tried wherever a moment survives, and the relaxation keeps the starting symmetry unless such an order lowers it. All this is at 0 K, for perfectly ordered crystals, without zero-point energy, spin–orbit coupling, a Hubbard U or long-range dispersion forces."}, "structure": {"cell": {"a": 5.56}, "sites": [["Co", "8c", 0.25, 0.25, 0.25], ["Mn", "4a", 0, 0, 0], ["Si", "4b", 0.5, 0.5, 0.5]], "relaxed_in": "PBEsol", "starting_structure": "a calculated one from the Materials Project", "before_relaxation": {"space_group": "Fm-3m", "cell": {"a": 5.585}, "sites": [["Co", "8c", 0.25, 0.25, 0.25], ["Mn", "4a", 0, 0, 0], ["Si", "4b", 0.5, 0.5, 0.5]]}}, "values": {"volume_Å3_per_atom": 10.74, "density_g_per_cm3": 7.76, "formation_energy_eV_per_atom": -0.453, "band_gap_eV": 0.0, "magnetic_order": "ferromagnetic", "net_spin_moment_μB_per_formula_unit": 5.0, "largest_atomic_spin_moment_μB": 2.83}, "notes_on_the_results": {"notes": ["Relaxed Co₂MnSi: space group Fm-3m, 4 atoms in the primitive cell, 10.74 Å³ per atom, 7.76 g/cm³", "Neighbours: Co has 4 Mn at 2.41 Å, 4 Si at 2.41 Å and 6 Co at 2.78 Å. Mn has 8 Co at 2.41 Å and 6 Si at 2.78 Å. Si has 8 Co at 2.41 Å and 6 Mn at 2.78 Å. The shortest Mn–Mn distance is 3.93 Å and Si–Si 3.93 Å.", "Formation energy: −0.453 eV per atom, from ferromagnetic hcp Co (space group P6_3/mmc), α-Mn (space group I-43m, taken as ferrimagnetic, unlike the real metal) and Si (space group Fd-3m).", "Magnetism: ferromagnetic, with a net moment of 5.00 μB per formula unit (μ₀M = 1.356 T). The moments within atomic spheres, whose radii are about 0.4 of each atom's shortest bond and so grow with it, are Co 1.08, Mn 2.83, Si −0.04 μB.", "This is the lowest state found from nine collinear starts. On the structure relaxed from parallel spins, rougher runs with fewer k-points give the states these energies in meV per Co or Mn atom, by the share of pairs that are opposed: parallel, 0; 1/4 of Co–Mn at 2.41 Å, 1/3 of Co–Co at 2.78 Å and half of Mn–Mn at 3.93 Å (0.8 μB on Co), +110; 1/4 of Co–Mn at 2.41 Å, half of Co–Co at 2.78 Å and half of Mn–Mn at 3.93 Å (0.6 μB on Co), +131. With each relaxed and with the full k-points, the best other state of this shape lies 129 meV per Co or Mn atom higher. One opposed order ends in a cell of another shape, which differs from this one by a strain of up to 15%, and lies 77 meV per Co or Mn atom above this state. That isn't a coupling of the spins, and isn't counted as one. An order that turns over less often, as with two layers up and two down, or unevenly, as with one spin in four, lies closer to parallel spins, at +110 meV per Co or Mn atom in the rougher runs, but isn't counted as the best other state. The list leaves out further states, from +140 up.", "Band gap (PBEsol): none, so it is a metal. The density of states at the Fermi level, averaged over about 0.1 eV, is 0.30 per eV per atom. Its spin polarisation is 100%, in favour of the majority spin. It is a half-metal: the minority spin has a gap of 0.77 eV, with the Fermi level 0.43 eV above the gap's lower edge."]}, "run_times": {"this_calculation": ["PBEsol single point, 9 runs: from 4 s (4 atoms, 9×9×9 k-mesh, light settings) to 28 s (8 atoms, 512 k-points, spin-polarised, light settings) on 4 vCPUs, summing to 90 s.", "PBEsol relaxation, 4 runs (spin-polarised): from 14 s (4 atoms, 17×17×17 k-mesh, 4 steps) to 87 s (8 atoms, 490 k-points, 10 steps) on 4 vCPUs, summing to 2.6 min.", "PBEsol relaxation (8 atoms, 500 k-points, spin-polarised, 5 steps): 5 s on 16 vCPUs (AMD EPYC).", "PBEsol single point, 3 runs (spin-polarised, light settings): from 5 s (4 atoms, 9×9×9 k-mesh) to 15 s (8 atoms, 512 k-points) on 4 vCPUs (AMD EPYC), summing to 35 s.", "PBEsol single point (16 atoms, 256 k-points, spin-polarised, light settings): 18 s on 16 vCPUs (AMD EPYC).", "PBEsol single point with band energies, 2 runs (4 atoms, 17×17×17 k-mesh, spin-polarised): 10 s (bands at 177 k-points) and 19 s (bands at 11 k-points) on 4 vCPUs.", "Together these used 27 vCPU-minutes."]}}